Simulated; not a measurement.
{"formula": "Ni14RuGa", "space_group": "Amm2", "property": "electric field gradients and quadrupole couplings", "method": {"name": "r²SCAN", "program": "our DFT code", "known_error": "In our tests on 74 crystals, none a known magnet or with a U, 83 quadrupole couplings lay typically 10% from the measured ones, but small ones can be far off, and in four salts with nearly degenerate d orbitals Fe's Mössbauer splittings were mostly 1.6 to 3 times too large."}, "notes": ["The gradients are for atoms at rest. Vzz is the tensor's principal value of largest size. A coupling is the size of eQVzz/h, for the isotope's tabulated quadrupole moment Q (Stone, IAEA, INDC(NDS)-0833, 2021). A site's number counts its element's sites in the structure's order.", "The gradients are those of the magnetic state, whose order, uneven filling of the orbitals or slight distortion can give a site a gradient or an asymmetry that the structure's symmetry forbids. Where it makes a site's atoms differ, the largest is given. An NQR line leaves out the hyperfine field of that order, which would split it.", "The remaining notes are on the crystal's structure and ground state.", "r²SCAN can give a metal moments that are too large, or that the real one lacks, and can choose the wrong order."], "caution": "Some of these results are doubtful; see the notes after them.", "structure": {"cell": {"a": 8.137, "b": 4.982, "c": 8.649}, "sites": [["Ni", "2a", 0, 0, 0], ["Ni", "2a", 0, 0, 0.4994], ["Ni", "4c", 0.2463, 0, 0.1659], ["Ni", "4c", 0.2476, 0, 0.6666], ["Ni", "4d", 0, 0.2498, 0.7484], ["Ni", "4e", 0.5, 0.2476, 0.0814], ["Ni", "8f", 0.2453, 0.2503, 0.4173], ["Ru", "2b", 0.5, 0, 0.3311], ["Ga", "2b", 0.5, 0, 0.8314]], "relaxed_in": "r²SCAN", "starting_structure": "a calculated one from the Alexandria database"}, "values": {"sites": {"Ni1": {"Vzz_1e21_V_per_m2": -1.81, "asymmetry": 0.31, "isotope": "61Ni", "quadrupole_coupling_size_MHz": 7.11, "highest_NQR_line_MHz": 3.61}, "Ni2": {"Vzz_1e21_V_per_m2": 2.04, "asymmetry": 0.13, "isotope": "61Ni", "quadrupole_coupling_size_MHz": 8.0, "highest_NQR_line_MHz": 4.01}, "Ni3": {"Vzz_1e21_V_per_m2": 1.73, "asymmetry": 0.07, "isotope": "61Ni", "quadrupole_coupling_size_MHz": 6.78, "highest_NQR_line_MHz": 3.39}, "Ni4": {"Vzz_1e21_V_per_m2": 1.62, "asymmetry": 0.44, "isotope": "61Ni", "quadrupole_coupling_size_MHz": 6.36, "highest_NQR_line_MHz": 3.28}, "Ni5": {"Vzz_1e21_V_per_m2": 0.51, "asymmetry": 0.81, "isotope": "61Ni", "quadrupole_coupling_size_MHz": 2.01, "highest_NQR_line_MHz": 1.11}, "Ni6": {"Vzz_1e21_V_per_m2": 0.96, "asymmetry": 0.99, "isotope": "61Ni", "quadrupole_coupling_size_MHz": 3.75, "highest_NQR_line_MHz": 2.16}, "Ni7": {"Vzz_1e21_V_per_m2": -1.33, "asymmetry": 0.82, "isotope": "61Ni", "quadrupole_coupling_size_MHz": 5.19, "highest_NQR_line_MHz": 2.87}, "Ru": {"Vzz_1e21_V_per_m2": -2.05, "asymmetry": 0.41, "isotope": "101Ru", "quadrupole_coupling_size_MHz": 22.9, "highest_NQR_line_MHz": 6.65}, "Ga": {"Vzz_1e21_V_per_m2": -5.03, "asymmetry": 0.08, "Vzz_axis": "along b (towards a neighbouring Ru)", "isotope": "69Ga", "quadrupole_coupling_size_MHz": 20.8, "highest_NQR_line_MHz": 10.4}}}, "ground_state": {"method": "r²SCAN", "program": "our DFT code", "energy_above_hull_meV_per_atom": 65, "magnetic_order": "ferromagnetic"}, "notes_on_the_results": {"notes": ["By Löwdin's projections, Ga's p orbital along the axis of Vzz holds 0.94 electrons, and the two across it 0.93 each on average. These counts move charge from anions to cations, so they compare only between sites with like neighbours, and to about 0.03 electron. In our tests an imbalance of under 0.2 electron followed the gradient poorly.", "The gradient at Ni1, Ni2, Ni3, Ni4, Ni5, Ni6 and Ni7 is less sure than the known error says. In our repeats of gradients over 0.3 × 10²¹ V/m² that passed our other checks, our DFT code's and VASP's sizes differed by over a quarter at 17 of 48 sites of Ni and 12 of 44 of Ir, against 4% of all others.", "At Ni1, Ni2, Ni3, Ni4, Ni5, Ni6, Ni7 and Ru, a coarser mesh of k-points may change the gradient by up to a quarter, or by 0.04 × 10²¹ V/m² where it is small.", "Where the asymmetry is near 1, Vzz's sign and axis say little.", "The remaining notes are on the crystal's structure and ground state.", "The ground state leaves out spin–orbit coupling, which is strong on Ru, and can change or remove the moments, and with them the order and any gap."]}, "run_times": {"this_property": ["Our DFT code, r²SCAN single point with electric field gradients, 2 runs (16 atoms, spin-polarised): 4.5 min (480 k-points) and 6.4 min (1,024 k-points) on 16 vCPUs (Intel Xeon).", "Our DFT code, r²SCAN single point (16 atoms, 1,296 k-points, spin-polarised): 7.1 min on 16 vCPUs (Intel Xeon).", "Together these used 4.8 vCPU-hours."]}}